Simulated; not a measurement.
{"formula": "MoGe2", "space_group": "Pnma", "property": "dilute substitutional solute", "of": {"solute": "B", "on_the_site_of": "Ge"}, "method": {"name": "r²SCAN supercell, relaxed in a fixed cell and corrected for its strain", "program": "dft", "known_error": "In pure non-magnetic metals, plain r²SCAN missed 22 measured heats of solution by 0.13 eV on average and up to 0.5, 32 changes of volume by 0.6 Å³ and up to 3.8, with transition metals' the worst, and 18 bindings with a vacancy by 0.07 eV and up to 0.2, and all three heats at saturation were 0.3 to 0.7 eV too high; no compound was checked."}, "notes": ["One atom of B took the place of one of Ge in a supercell of 48 atoms that repeats every 9.4 Å, and the atoms were relaxed in the fixed cell. Each of two unlike sites was calculated.", "An element's sites are numbered in the order in which the structure lists them."], "caution": "Some of these results are doubtful; see the notes after them.", "structure": {"cell": {"a": 6.349, "b": 3.462, "c": 8.575}, "sites": [["Mo", "4c", 0.2498, 0.25, 0.1711], ["Ge", "4c", 0.0632, 0.25, 0.8685], ["Ge", "4c", 0.1352, 0.25, 0.4597]], "relaxed_in": "r²SCAN", "starting_structure": "a measured one from the Crystallography Open Database"}, "values": {"replaces": "Ge", "site": ["Ge", "4c", 0.1352, 0.25, 0.4597], "heat_of_solution_from_its_element_eV": 0.99, "chemical_potential_of_the_replaced_atom_for_that_heat_from_its_element_eV": -0.14, "heat_of_solution_at_saturation_eV": 1.74, "change_of_volume_Å3_per_solute_atom": -9.4}, "ground_state": {"method": "r²SCAN", "program": "dft", "energy_above_hull_meV_per_atom": 0, "magnetic_order": "none"}, "notes_on_the_results": {"notes": ["Its heat of solution on Ge2 is 0.99 eV, counted from α-rhombohedral B (space group R-3m). That is for the growth of the host that favours the solute most, with a chemical potential, counted from the element at 0 K, of −0.14 eV for Ge, in equilibrium with solid Mo₃Ge from the Materials Project. The heat would be 1.88 eV on Ge1. At saturation the heat on Ge2 is 1.74 eV, with chemical potentials, counted from the elements at 0 K, of −0.62 eV for B and 0.00 eV for Ge, in equilibrium with elemental Ge and solid MoB from the Materials Project. The higher the heat at saturation, the less dissolves there. The other elements' sites weren't calculated, and may be cheaper.", "With the B on Ge2, relaxing moves the nearest atoms: 4 Ge by 0.15 Å inwards on average; 4 Mo by 0.06 Å inwards on average. The B ends 0.07 Å off the site, and as nearest neighbours has 4 Ge at 2.31 to 2.63 Å and 4 Mo at 2.54 to 2.60 Å. By the cell's stress and the host's bulk modulus, each atom of B would shrink the crystal by 9.4 Å³, or 60% of a mean atom's volume. For the fixed cell's strain, 0.04 eV has been taken off its energy there. For a large misfit, larger cells changed the heats by up to 0.2 eV in our three tests, and may change them by more. This state has no moments, and no run started with one on the solute.", "On Ge1 the B would change the volume by −5.2 Å³, ends 0.67 Å off the site, and has 4 Mo at 2.38 to 2.42 Å.", "No site between the atoms was calculated, and B usually prefers one in a metal. Each cell was relaxed again after the B had been pushed 0.3 Å off its place, so that no symmetry could hold it. That gained no more than 0.02 eV. A lower form may still have been missed. Zero-point motion and the entropy of vibrations are left out."]}, "run_times": {"this_property": ["Choice of a supercell: 4 s on 16 vCPUs (Intel Xeon).", "r²SCAN single point (12 atoms, 864 k-points): 14 s on 16 vCPUs (AMD EPYC).", "r²SCAN single point, 6 runs: from 12 s (12 atoms, 864 k-points) to 2.5 min (48 atoms, 6×6×6 k-mesh) on 16 vCPUs (AMD EPYC), summing to 7.0 min.", "r²SCAN relaxation in a fixed cell, 6 runs (48 atoms, 3×3×3 k-mesh): from 33 s (4 steps) to 71 s (7 steps) on 16 vCPUs (AMD EPYC), summing to 5.2 min.", "Together these used 3.3 vCPU-hours.", "Its runs, timed or not, include those on the perfect crystal, but not any shared ones behind its elements' energies and its competing phases."]}}